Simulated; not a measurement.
{"formula": "Ca7Tl2PbN2", "space_group": "Cmmm", "property": "Bader charges", "method": {"name": "r²SCAN, with Bader's analysis of the density", "program": "our DFT code", "known_error": "In our tests on over 100 crystals, our DFT code's and VASP's mean charges of an element differed by 0.01 e in the median, and by about 0.3 e at most, in perchlorates, where our DFT code's match a calculation with all the electrons."}, "notes": ["A Bader charge is not an oxidation state: in a salt it's usually smaller, and in an alloy it also counts how the atoms share the space.", "Our own script averages the atoms' charges, and gives any maximum of the density on a bond between two like atoms of a non-metal or metalloid to those atoms.", "Electrons between the atoms, as in an electride, count as an atom's unless the density has a maximum there.", "The values leave out spin–orbit coupling."], "structure": {"cell": {"a": 4.937, "b": 24.587, "c": 4.835}, "sites": [["Ca", "2a", 0, 0, 0], ["Ca", "4i", 0, 0.1956, 0], ["Ca", "4i", 0, 0.4027, 0], ["Ca", "4j", 0, 0.0959, 0.5], ["Tl", "4j", 0, 0.2943, 0.5], ["Pb", "2c", 0.5, 0, 0.5], ["N", "4i", 0, 0.1022, 0]], "relaxed_in": "r²SCAN", "starting_structure": "a calculated one from the Open Quantum Materials Database"}, "values": {"mean_charges_e": {"Ca": 1.35, "Tl": -1.46, "Pb": -2.37, "N": -2.07}, "mean_basin_volumes_Å3": {"Ca": 15.1, "Tl": 46.5, "Pb": 53.8, "N": 20.6}}, "ground_state": {"method": "r²SCAN", "program": "our DFT code", "energy_above_hull_meV_per_atom": 0, "magnetic_order": "none"}, "run_times": {"this_property": ["Our DFT code, r²SCAN single point with Bader charges (12 atoms, 280 k-points): 50 s on 4 vCPUs (Intel Xeon)."]}}